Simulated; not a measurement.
{"formula": "Ba4P2S", "space_group": "Fd-3m", "property": "dielectric response", "method": {"name": "r²SCAN perturbation theory for the field, and r²SCAN+rVV10 finite displacements for the vibrations, at 0 K", "program": "dft", "known_error": "In our tests against measurements, in r²SCAN, electronic permittivities of main-group and closed-shell compounds were typically 4% too high (65 crystals), and static ones under 20 were 4% off (85, mostly measured at room temperature)."}, "notes": ["In our tests on crystals that have gaps under 1.5 eV and no Pb or Bi, the electronic permittivity was up to 40% off.", "The indices and the reflectance, at normal incidence, hold well below the gap and above the vibrations, and the polarisability is by Clausius and Mossotti's relation.", "Tensors have x along a and y in the plane of a and b, and a Born tensor is that of the atom at its site's listed position, with a row for each direction of the field.", "The listed frequencies are harmonic, at Γ and transverse, with each degenerate set given once. Stability away from Γ wasn't calculated.", "The remaining notes are on the crystal's structure and ground state.", "The gap in r²SCAN+rVV10 is typically 20 to 30% too narrow, by our tests."], "caution": "Some of these results are doubtful; see the notes after them.", "structure": {"origin_choice": 2, "cell": {"a": 13.28}, "sites": [["Ba", "32e", 0.2395, 0.2395, 0.2395], ["P", "16c", 0, 0, 0], ["S", "8b", 0.375, 0.375, 0.375]], "relaxed_in": "r²SCAN+rVV10", "starting_structure": "a calculated one from the Alexandria database"}, "values": {"static_permittivity": 9.85, "electronic_permittivity": 4.99, "ionic_permittivity": 4.86, "refractive_index": 2.23, "principal_refractive_indices": [2.234, 2.234, 2.234], "birefringence": 0.0, "reflectance_below_the_gap": 0.146, "electronic_polarisability_Å3_per_formula_unit": 39.9, "static_permittivity_tensor": [[9.85, 0, 0], [0, 9.85, 0], [0, 0, 9.85]], "electronic_permittivity_tensor": [[4.99, 0, 0], [0, 4.99, 0], [0, 0, 4.99]], "born_charges_e": [{"site": "Ba", "mean": 2.07, "tensor": [[2.07, 0.14, 0.14], [0.14, 2.07, 0.14], [0.14, 0.14, 2.07]]}, {"site": "P", "mean": -2.86, "tensor": [[-2.86, -0.3, -0.3], [-0.3, -2.86, -0.3], [-0.3, -0.3, -2.86]]}, {"site": "S", "mean": -2.57}], "infrared_active_frequencies_cm-1": [53, 162, 193, 230], "permittivity_that_each_adds": [0.54, 1.44, 2.86, 0.02], "other_optical_frequencies_cm-1": [36, 69, 71, 76, 91, 113, 114, 133, 164, 173, 176, 245], "highest_polar_longitudinal_frequency_cm-1": 254}, "ground_state": {"method": "r²SCAN+rVV10", "program": "dft", "energy_above_hull_meV_per_atom": 153, "magnetic_order": "none"}, "notes_on_the_results": {"notes": ["The least direct gap is only 1.25 eV in r²SCAN+rVV10, whose gaps are usually too narrow, so the electronic permittivity and the figures that grow with it may be too large. In our tests r²SCAN's ε∞ was 7% above measurement in GaAs, but 29% in Cu₂O, whose band edge has d states.", "Of the 4.86 that the ions add to the mean permittivity, 2.86 comes from the vibration at 193 cm⁻¹ (kinetic energy 89% P and 10% Ba), 1.44 from that at 162 cm⁻¹ (75% S and 22% Ba) and 0.54 from that at 53 cm⁻¹ (80% Ba and 12% S). The polar vibrations' mean frequency, weighted by what each adds and taken over inverse squares, is 122 cm⁻¹.", "The lowest optical vibration's kinetic energy is 83% Ba and 17% P, and the highest one's 97% P.", "The structure's symmetry forbids piezoelectricity.", "The remaining notes are on the crystal's structure and ground state.", "The crystal lies 153 meV per atom above another structure of this formula, one from our own calculations in space group I-42d."]}, "run_times": {"this_property": ["r²SCAN+rVV10 finite-difference Γ-point phonons with their ground state (14 atoms, 4×4×4 k-mesh): 54 s on 16 vCPUs (Intel Xeon).", "r²SCAN DFPT permittivity and Born charges with their ground state (14 atoms, 4×4×4 k-mesh, further k-points of its own for the field's response): 16 s on 16 vCPUs (AMD EPYC).", "Together these used 19 vCPU-minutes."]}}